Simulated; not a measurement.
{"formula": "LaCuOSe", "space_group": "P4/nmm", "property": "a calculation that gave no result", "of": "the paramagnet's gap, local moments and mass enhancement, from its d electrons' repulsion", "method": {"name": "DFT+DMFT, starting from the crystal as relaxed in r²SCAN", "program": "Quantum ESPRESSO 7.5", "settings": {"double_counting": "fixed", "kelvin": 600, "anion_u": true}, "in_general": "Dynamical mean-field theory solves open d shells' density–density repulsion by quantum Monte Carlo, without magnetic order, spin–orbit coupling or correlations between atoms. It starts from DFT, with a fixed U lowering anions' p levels. U is from linear response (±0.5 eV), and J 70% of the atom's. Gaps are mostly within 1 eV of measurement (Fe₂O₃'s is nearly doubled), γ within about threefold. Some Mott insulators stay metallic. Its bands are r²SCAN's, or PBEsol's if that loop fails, lets a d count run away or loses a high spin. In our tests its gaps on r²SCAN's and PBEsol's bands differed by up to about 0.8 eV, either way. On r²SCAN's its γ was lower in 9 of 10 metals, typically by 15%, and so further below measurement in 8. On r²SCAN's bands over a third of the high-spin oxides of Mn, Fe and Co didn't settle, and so got no values. On PBEsol's, the fluoride MnF₂'s gap is 2 to 4 eV too narrow. Quantum ESPRESSO gives the bands and U. TRIQS gives the orbitals and lattice sums, and w2dynamics the Monte Carlo, which TRIQS repeats. Our own scripts run the loop, fit the self-energy, and derive gaps, masses and γ."}, "notes": ["Its times may leave out other runs that it had begun."], "structure": {"origin_choice": 2, "cell": {"a": 4.057, "c": 8.815}, "sites": [["La", "2c", 0.25, 0.25, 0.3596], ["Cu", "2a", 0.75, 0.25, 0], ["O", "2b", 0.75, 0.25, 0.5], ["Se", "2c", 0.25, 0.25, 0.8331]], "relaxed_in": "r²SCAN", "starting_structure": "a measured one from the Crystallography Open Database"}, "notes_on_the_results": {"notes": ["In PBEsol without spin, the d shell of Cu has under 0.25 states in the nearest 1.5 eV of the filled bands or of the empty ones. That is this method's cut-off, so it finds no open shell to correlate."]}, "run_times": {"this_calculation": ["Quantum ESPRESSO, PBEsol ground state with its orbital projections (8 atoms): 20 s on 16 vCPUs (AMD EPYC)."]}}